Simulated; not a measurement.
{"formula": "SrSbSe2F", "space_group": "P4/nmm", "property": "Seebeck coefficient against doping and temperature", "of": {"carriers": "electrons"}, "method": {"name": "Boltzmann equation at a constant relaxation time, on r²SCAN's bands with spin–orbit coupling and without rVV10", "program": "The DFT code and BoltzTraP2 26.3.1", "known_error": "In our tests on six undoped semimetals at 300 K, it had the wrong sign in four, and missed the measured coefficients by 9 to 177 μV/K. In later tests with the DFT code on ScAs and WSi₂, whose bands overlap by over 1 eV, it had the right signs, and missed their small coefficients by up to 7 μV/K. In our tests on 18 doped crystals with gaps under 1 eV in r²SCAN, it missed 76 measured coefficients by 24 μV/K in the median, and nine in ten by under 100."}, "notes": ["BoltzTraP2 interpolated the bands from 607 k-points that symmetry leaves distinct, and misses further points near the edges by about 3 meV.", "Each mass is that of one parabolic band with as many electrons and the same conductivity or Seebeck coefficient. Those are of the electrons alone, and count the undoped crystal's own among them.", "While one sign of carrier conducts, the coefficient depends on how the relaxation time changes with energy, and not on its length. The second set of values has scattering in proportion to the density of states, which in doped crystals missed measurements by more, nearly always falling short, and sometimes had the wrong sign.", "Doping only moves the Fermi level in the static crystal's bands, which is crude at 10²¹ per cm³. Phonon drag and polarons are left out, and whether the crystal can be so doped or so heated isn't calculated.", "The remaining notes are on the crystal's structure and ground state.", "The ground state's two gaps alone don't show whether spin–orbit coupling has inverted the bands."], "caution": "Some of these results are doubtful; see the notes after them.", "values": {"net_doping_per_cm3": [1e+18, 1e+19, 1e+20, 1e+21], "seebeck_coefficient_microvolt_per_K": {"300 K": [4, -92, -82, -51], "600 K": [-3, -39, -155, -95], "900 K": [-36, -54, -168, -126]}, "seebeck_coefficient_with_scattering_by_density_of_states_microvolt_per_K": {"300 K": [42, -19, -4, -29], "600 K": [52, 45, -8, -54], "900 K": [45, 44, 14, -75]}, "seebeck_coefficient_by_axis_microvolt_per_K": {"a": {"300 K": [4, -92, -82, -51], "600 K": [-3, -39, -155, -95], "900 K": [-36, -54, -168, -126]}, "c": {"300 K": [-1, -98, -91, -62], "600 K": [-50, -88, -197, -110], "900 K": [-76, -100, -219, -129]}}, "conductivity_over_relaxation_time_1e18_per_ohm_m_s": {"300 K": [3.4, 4.3, 16, 140], "600 K": [8.1, 8.1, 17, 140], "900 K": [14, 14, 20, 140]}, "conductivity_over_relaxation_time_by_axis_1e18_per_ohm_m_s": {"a": {"300 K": [5.1, 6.5, 24, 210], "600 K": [12, 12, 25, 210], "900 K": [21, 22, 30, 210]}, "c": {"300 K": [0.0017, 0.0021, 0.0083, 0.11], "600 K": [0.0039, 0.004, 0.0099, 0.12], "900 K": [0.0078, 0.008, 0.013, 0.12]}}, "undoped_seebeck_coefficient_microvolt_per_K": {"300 K": 21, "600 K": 1, "900 K": -34}, "undoped_seebeck_coefficient_with_scattering_by_density_of_states_microvolt_per_K": {"300 K": 51, "600 K": 53, "900 K": 45}, "undoped_seebeck_coefficient_by_axis_microvolt_per_K": {"a": {"300 K": 21, "600 K": 1, "900 K": -34}, "c": {"300 K": 15, "600 K": -45, "900 K": -74}}, "undoped_conductivity_over_relaxation_time_1e18_per_ohm_m_s": {"300 K": 3.4, "600 K": 8.1, "900 K": 14}, "undoped_conductivity_over_relaxation_time_by_axis_1e18_per_ohm_m_s": {"a": {"300 K": 5.1, "600 K": 12, "900 K": 21}, "c": {"300 K": 0.0017, "600 K": 0.0039, "900 K": 0.0078}}, "undoped_carriers_of_each_sign_per_cm3": {"300 K": 3.8e+18, "600 K": 1.6e+19, "900 K": 3.9e+19}, "fermi_level_above_the_conduction_band_bottom_eV": {"300 K": [-0.02, 0.01, 0.12, 0.34], "600 K": [-0.03, -0.02, 0.09, 0.33], "900 K": [-0.05, -0.04, 0.04, 0.31]}, "conductivity_mass_in_electron_masses": {"300 K": [0.076, 0.086, 0.17, 0.2], "600 K": [0.14, 0.14, 0.18, 0.2], "900 K": [0.18, 0.18, 0.19, 0.2]}, "seebeck_mass_in_electron_masses": {"300 K": [0.36, 0.35, 0.62, 1.7], "600 K": [0.59, 0.6, 0.86, 1.7], "900 K": [0.97, 0.99, 1.1, 1.6]}, "highest_power_factor_over_relaxation_time_1e10_W_per_m_K2_s": {"300 K": 39, "600 K": 130, "900 K": 220}, "doping_at_that_power_factor_per_cm3": {"300 K": 7e+20, "600 K": 1e+21, "900 K": 1e+21}, "seebeck_coefficient_at_that_power_factor_microvolt_per_K": {"300 K": -65, "600 K": -95, "900 K": -126}, "with_a_coefficient_of_at_least_100_microvolt_per_K": {"highest_power_factor_over_relaxation_time_1e10_W_per_m_K2_s": {"300 K": 6.0, "600 K": 120}, "doping_at_that_power_factor_per_cm3": {"300 K": 2e+19, "600 K": 9e+20}, "seebeck_coefficient_at_that_power_factor_microvolt_per_K": {"300 K": -100, "600 K": -101}}, "gap_of_these_bands_eV": 0.03}, "structure": {"origin_choice": 2, "cell": {"a": 4.082, "c": 14.319}, "sites": [["Sr", "2c", 0.25, 0.25, 0.099], ["Sb", "2c", 0.25, 0.25, 0.6331], ["Se", "2c", 0.25, 0.25, 0.3894], ["Se", "2c", 0.25, 0.25, 0.8094], ["F", "2a", 0.75, 0.25, 0]], "relaxed_in": "r²SCAN+rVV10", "starting_structure": "a calculated one from the Materials Project"}, "ground_state": {"method": "r²SCAN+rVV10", "program": "dft", "energy_above_hull_meV_per_atom": 0, "magnetic_order": "none"}, "notes_on_the_results": {"notes": ["The undoped crystal's own electrons and holes change the coefficient by 10 μV/K or more up to 10¹⁹ per cm³ at 300 K, up to 10²⁰ at 600 K and up to 10²⁰ at 900 K, and the second set's often at heavier doping and lower temperature too. Those values, of which some even have their sign reversed, hang on the gap, and on giving electrons and holes the same relaxation time. r²SCAN usually makes a gap too narrow. HSE06 gives these bands a gap of 0.06 eV.", "The bands have a gap of 0.03 eV, against a gap or overlap of under 0.05 eV without spin–orbit coupling. A narrow gap or an overlap can change much with the method, and these results with it.", "Within 0.3 eV of their bottom, the conduction bands have minima at a point near k = (0.48, 0, 0.47) (4 valleys). Here k is in the reciprocal axes of the conventional cell. Valleys with a barrier of under 15 meV between them count as one.", "If the real crystal has a gap, even HSE06 may leave it too narrow or closed, since the structure was relaxed without one, which can move the bonds that set it.", "The undoped values hang on the gap, and the coefficient above all on the assumption that electrons and holes have the same relaxation time. At 900 K the two sets disagree even in its sign, so the bands alone don't settle it.", "The values without an axis are for grains of all orientations side by side. It can conduct under 5% as well along c as it does at best, so the coefficient there is of little use, and a few carriers of the other sign can set it.", "The highest power factor is sought among the dopings of 10¹⁷ to 10²¹ per cm³ that give the coefficient the carriers' own sign, and leave the Fermi level within 0.5 eV of the gap. At 600 and 900 K it is still rising at one of those limits. At 300 and 600 K its coefficient is under 100 μV/K in size, so the carriers' own conduction of heat would leave a poor thermoelectric.", "The remaining notes are on the crystal's structure and ground state.", "The ground state's bands, in r²SCAN+rVV10, touch or overlap only slightly, and that functional can close a real gap."]}, "run_times": {"this_property": ["r²SCAN single point, 2 runs (10 atoms): 8 s (36 k-points) and 18 s (243 k-points) on 4 vCPUs (AMD EPYC).", "r²SCAN single point with band energies, 4 runs (10 atoms, 128 k-points): from 14 s (bands at 31 k-points) to 30 s (bands at 80 k-points) on 4 vCPUs (AMD EPYC), summing to 89 s.", "r²SCAN single point with band energies (10 atoms, 128 k-points, bands at 315 k-points): 16 s on 16 vCPUs (AMD EPYC).", "r²SCAN+SOC single point with band energies, 4 runs (10 atoms, 72 k-points): from 17 s (bands at 30 k-points) to 75 s (bands at 245 k-points) on 16 vCPUs (AMD EPYC), summing to 3.1 min.", "BoltzTraP2, band interpolation and Boltzmann transport (10 atoms, 7 bands, 607 irreducible k-points): 23 s on 4 vCPUs (Intel Xeon).", "BoltzTraP2, band interpolation and search for valleys (10 atoms, 7 bands, 607 irreducible k-points): 22 s on 4 vCPUs (Intel Xeon).", "Together these used 64 vCPU-minutes."]}}